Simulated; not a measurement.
{"formula": "Mn3Pt", "space_group": "P-4m2", "property": "Bader charges", "method": {"name": "r²SCAN, with Bader's analysis of the density", "program": "our DFT code", "known_error": "In our tests on over 100 crystals, our DFT code's and VASP's mean charges of an element differed by 0.01 e in the median, and by about 0.3 e at most, in perchlorates, where our DFT code's match a calculation with all the electrons."}, "notes": ["Sites are numbered by element in the order of the structure's list, and are given only where an element's atoms differ by 0.05 e or more.", "A Bader charge is not an oxidation state: in a salt it's usually smaller, and in an alloy it also counts how the atoms share the space.", "Our own script averages the atoms' charges, and gives any maximum of the density on a bond between two like atoms of a non-metal or metalloid to those atoms.", "Electrons between the atoms, as in an electride, count as an atom's unless the density has a maximum there.", "The values leave out spin–orbit coupling.", "The remaining notes are on the crystal's structure and ground state.", "r²SCAN can give a metal moments that are too large, or that the real one lacks, and can choose the wrong order.", "r²SCAN's large moments on Mn made several metals' volumes over 5% too large in our tests."], "caution": "The crystal's structure or ground state is in some doubt; see the notes after the results.", "structure": {"cell": {"a": 3.807, "c": 4.023}, "sites": [["Mn", "1a", 0, 0, 0], ["Mn", "2g", 0, 0.5, 0.4818], ["Pt", "1b", 0.5, 0.5, 0]], "relaxed_in": "r²SCAN", "starting_structure": "a measured one from the Crystallography Open Database"}, "values": {"mean_charges_e": {"Mn": 0.54, "Pt": -1.61}, "charges_of_unlike_sites_e": {"Mn1": 0.59, "Mn2": 0.51}, "mean_basin_volumes_Å3": {"Mn": 12.1, "Pt": 22.0}}, "ground_state": {"method": "r²SCAN", "program": "our DFT code", "energy_above_hull_meV_per_atom": 0, "magnetic_order": "antiferromagnetic"}, "notes_on_the_results": {"notes": ["The remaining notes are on the crystal's structure and ground state.", "The crystal's relaxation began in space group Pm-3m with 4 atoms in the primitive cell, and didn't keep that symmetry.", "Learned potentials relaxed some other structures of this formula and put them higher, and DFT didn't calculate them, so one may still be lower."]}, "run_times": {"this_property": ["Our DFT code, r²SCAN single point with Bader charges (8 atoms, 726 k-points, spin-polarised): 58 s on 4 vCPUs (AMD EPYC)."]}}